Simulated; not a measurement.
{"formula": "Cs2Rb3TlF6", "space_group": "C2/m", "property": "orbital make-up of the electronic states", "method": {"name": "r²SCAN, with Löwdin's projections of the states", "program": "our DFT code", "known_error": "In our tests on 61 crystals, our DFT code and VASP agreed within 0.05 eV on a centre and 1 point on a share nine times in ten, but another choice of orbitals often changes a share by 10 to 60% of itself, and typically moves a centre by 0.1 eV, or by 0.3 for an early metal's d and 0.7 for a metal's p."}, "notes": ["Our DFT code projects the states on free atoms' orbitals, made orthogonal by Löwdin's method, and our own script averages over energy, so counts and shares are approximate.", "A shell's centre is the mean energy of the middle 80% of its filled states, over all its element's atoms, and its marks are the means around their 10% and 90% points. Its count includes its share of the bonds, so a formally empty shell has one too.", "What a shell has below the lowest energy that is counted, as in the 2s bands of N, O and F, is left out, so its count can be short.", "Energies are from the valence-band top, and states are counted down to −12 eV, or −17 for Cs 5p, Rb 4p and Tl 6s. A shell may have gaps between its marks, so its centre is a mean and needn't be a level. Weight in a distant band can pull a mark far out, and the centre too.", "The shares of the highest filled and the lowest empty state are means over any states that are degenerate with them. Those within 0.3 eV can differ, since a flatter band nearby can outweigh that state.", "The rest of the states lies in shells that aren't named, such as most elements' outer s, or in no orbital, as between the atoms. Most metals' empty p shells aren't projected on, so their neighbours' counts and shares take in part of that weight.", "The empty d shell of Cs isn't projected on, so the other atoms' shares take in part of that weight.", "These states are calculated without spin–orbit coupling, which would split Cs 5p, Rb 4p and Tl 6p.", "The remaining notes are on the crystal's structure and ground state.", "Without spin–orbit coupling, the gap in r²SCAN of a halide of Tl or Pb is typically about 10% too narrow.", "With spin–orbit coupling a gap in r²SCAN is usually too narrow, so it needn't be nearer the real one than the gap without."], "values": {"filled_shells": {"Cs 5p": {"electrons_per_atom": 5.9, "centre_eV": -6.14, "lower_mark_eV": -6.6, "upper_mark_eV": -5.2}, "Rb 4p": {"electrons_per_atom": 6.0, "centre_eV": -8.45, "lower_mark_eV": -8.7, "upper_mark_eV": -8.2}, "Tl 6s": {"electrons_per_atom": 1.8, "centre_eV": -2.56, "lower_mark_eV": -3.7, "upper_mark_eV": -0.1}, "Tl 6p": {"electrons_per_atom": 0.5, "centre_eV": -2.22, "lower_mark_eV": -6.6, "upper_mark_eV": -1.5}, "F 2p": {"electrons_per_atom": 5.8, "centre_eV": -1.41, "lower_mark_eV": -2.0, "upper_mark_eV": -1.0}}, "shares_within_0.3_eV_of_the_valence_band_top_percent": {"F 2p": 64, "Tl 6s": 33, "the rest": 3}, "shares_within_0.3_eV_of_the_conduction_band_bottom_percent": {"Tl 6p": 73, "F 2p": 8, "Tl 6s": 1, "the rest": 19}, "shares_of_the_highest_filled_state_percent": {"F 2p": 61, "Tl 6s": 38, "the rest": 1}, "shares_of_the_lowest_empty_state_percent": {"Tl 6p": 62, "F 2p": 3, "the rest": 35}}, "structure": {"cell": {"a": 17.725, "b": 4.062, "c": 8.153, "beta": 103.26}, "sites": [["Cs", "4i", 0.3342, 0, 0.1699], ["Rb", "2a", 0, 0, 0], ["Rb", "4i", 0.3347, 0, 0.6644], ["Tl", "2c", 0, 0, 0.5], ["F", "4i", 0.1614, 0, 0.0941], ["F", "4i", 0.1638, 0, 0.5693], ["F", "4i", 0.4964, 0, 0.7448]], "relaxed_in": "r²SCAN", "starting_structure": "a calculated one from the Alexandria database"}, "ground_state": {"method": "r²SCAN", "program": "our DFT code", "energy_above_hull_meV_per_atom": 20, "magnetic_order": "none"}, "notes_on_the_results": {"notes": ["The highest energy at which Cs 5p holds most of the states is −5.64 eV, and the next band begins 1.85 eV above that. The highest energy at which Rb 4p holds most of the states is −8.14 eV, and the next band begins 1.40 eV above that."]}, "run_times": {"this_property": ["Our DFT code, r²SCAN single point with density of states (12 atoms, 196 k-points, 1,372-point k-mesh for the density of states): 77 s on 16 vCPUs (Intel Xeon)."]}}